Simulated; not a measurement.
{"formula": "Sr2InTeSe5", "space_group": "Cmc2_1", "property": "electric field gradients and quadrupole couplings", "method": {"name": "r²SCAN+rVV10", "program": "dft", "known_error": "In our tests on 74 crystals, 83 quadrupole couplings of various elements lay typically 10% from the measured ones, and within 25% four times in five, though small ones can be far off."}, "notes": ["The gradients are for atoms at rest. Vzz is the tensor's principal value of largest size. A coupling is the size of eQVzz/h, for the isotope's tabulated quadrupole moment Q (Stone, IAEA, INDC(NDS)-0833, 2021). A site's number counts its element's sites in the structure's order.", "Spin–orbit coupling is left out, which can move the gradients at and beside In and Te. In our tests it moved some heavy elements' by next to nothing, and Bi's in Bi₂Se₃ by over half."], "caution": "Some of these results are doubtful; see the notes after them.", "values": {"sites": {"Sr1": {"Vzz_1e21_V_per_m2": 3.02, "asymmetry": 0.49, "isotope": "87Sr", "quadrupole_coupling_size_MHz": 22.3, "highest_NQR_line_MHz": 3.64}, "Sr2": {"Vzz_1e21_V_per_m2": 3.87, "asymmetry": 0.15, "isotope": "87Sr", "quadrupole_coupling_size_MHz": 28.5, "highest_NQR_line_MHz": 4.75}, "In": {"Vzz_1e21_V_per_m2": -2.39, "asymmetry": 0.52, "Vzz_axis": "towards a neighbouring Se", "isotope": "115In", "quadrupole_coupling_size_MHz": 44.6, "highest_NQR_line_MHz": 7.28}, "Te": {"Vzz_1e21_V_per_m2": -56.0, "asymmetry": 0.06}, "Se1": {"Vzz_1e21_V_per_m2": 18.0, "asymmetry": 0.57}, "Se2": {"Vzz_1e21_V_per_m2": 40.0, "asymmetry": 0.78}, "Se3": {"Vzz_1e21_V_per_m2": 19.4, "asymmetry": 0.01}, "Se4": {"Vzz_1e21_V_per_m2": 38.7, "asymmetry": 0.05}, "Se5": {"Vzz_1e21_V_per_m2": 19.5, "asymmetry": 0.18}}}, "structure": {"cell": {"a": 4.427, "b": 18.115, "c": 12.673}, "sites": [["Sr", "4a", 0, 0.1054, 0], ["Sr", "4a", 0, 0.1326, 0.3739], ["In", "4a", 0, 0.4349, 0.2505], ["Te", "4a", 0, 0.2201, 0.6514], ["Se", "4a", 0, 0.0473, 0.637], ["Se", "4a", 0, 0.2797, 0.0376], ["Se", "4a", 0, 0.3114, 0.3542], ["Se", "4a", 0, 0.3609, 0.6864], ["Se", "4a", 0, 0.4858, 0.9187]], "relaxed_in": "r²SCAN+rVV10", "starting_structure": "a calculated one from the Alexandria database"}, "ground_state": {"method": "r²SCAN+rVV10", "program": "dft", "energy_above_hull_meV_per_atom": 75, "magnetic_order": "none"}, "notes_on_the_results": {"notes": ["By Löwdin's projections, In's p orbital along the axis of Vzz holds 0.55 electrons, and the two across it 0.55 each on average. These counts move charge from anions to cations, so they compare only between sites with like neighbours, and to about 0.03 electron. In our tests an imbalance of under 0.2 electron followed the gradient poorly.", "At Sr1, Sr2, Te, Se1, Se2, Se3, Se4 and Se5, a coarser mesh of k-points may change the gradient by up to a quarter, or by 0.04 × 10²¹ V/m² where it is small."]}, "run_times": {"this_property": ["r²SCAN+rVV10 single point with electric field gradients, 2 runs (18 atoms): 34 s (180 k-points) and 51 s (432 k-points) on 16 vCPUs (AMD EPYC).", "r²SCAN+rVV10 single point (18 atoms, 180 k-points): 64 s on 16 vCPUs (AMD EPYC).", "Together these used 40 vCPU-minutes."]}}